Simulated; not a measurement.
{"formula": "Y2Pd4CuGa3", "space_group": "P-4m2", "property": "relaxed structure and formation energy", "method": {"name": "r²SCAN", "program": "dft", "known_error": "On alloys and other crystals with few anions or none in our tests, it missed measured formation enthalpies by 0.05 eV per atom and volumes by 1.5% on average. Its competing phases and elements may have used any of our builds. Put on one zero, their energies agreed within 0.13 meV per atom in nine of ten, but about one magnetic run in fifty ended in another state."}, "notes": ["A learned potential took the relaxation's first steps, and DFT finished it. No distortion of lower symmetry was looked for, except any that an order of spins or orbitals brings, so the crystal may be unstable against one.", "The hull is built from a list of measured and predicted phases of these elements, in the same method. Most of those were relaxed by a learned potential and then loosely by DFT, which in a few left the potential's cell as it was.", "In our tests the cohesive energies of 22 transition metals missed by 0.4 eV per atom on average, and a compound carries its elements' errors in proportion.", "The states at the Fermi level are averaged over about 0.1 eV.", "A label such as Pd1 counts that element's sites, in the structure's order.", "The formation energy is relative to hcp Y (ferromagnetic in r²SCAN, unlike the real metal; the moments lower that metal by about 40 meV per Y atom), fcc Pd (ferromagnetic in r²SCAN, unlike the real metal; the moments lower that metal by about 10 meV per Pd atom), fcc Cu and α-Ga.", "Our list of phases has no other structure of this formula, so none was compared."], "values": {"formation_energy_eV_per_atom": -0.754, "energy_above_hull_meV_per_atom": 41, "cohesive_energy_eV_per_atom": 4.46, "band_gap_eV": 0.0, "states_at_fermi_level_per_eV_per_atom": 0.47, "unenhanced_sommerfeld_coefficient_mJ_per_K2_per_mol_of_atoms": 1.1, "density_g_per_cm3": 8.12, "volume_Å3_per_atom": 17.93, "magnetic_order": "none", "dimensions_of_bonding": 3, "is_polar": false, "nearest_neighbours_Å": {"Pd–Ga": 2.47, "Pd–Cu": 2.56, "Y–Pd": 3.04}, "neighbours": {"Y": "8 Pd (4 at 3.04 and 4 at 3.53 Å), 6 Ga (4 at 3.18 and 2 at 3.32 Å) and 2 Cu at 3.32 Å", "Pd1 and Pd2": "4 Ga at 2.50 Å, 4 Pd at 2.85 Å and 4 Y at 3.53 Å", "Pd3": "3 Ga (1 at 2.47 and 2 at 2.56 Å), 2 Cu at 2.56 Å and 4 Y at 3.04 Å", "Cu": "4 Pd at 2.56 Å, 4 Ga at 2.85 Å and 4 Y at 3.32 Å [distorted cuboctahedron]", "Ga1": "4 Pd at 2.56 Å, 4 Cu at 2.85 Å and 4 Y at 3.32 Å [distorted cuboctahedron]", "Ga2": "5 Pd (1 at 2.47 and 4 at 2.50 Å) and 4 Y at 3.18 Å"}, "lowest_mixture_of_other_formulas": [{"formula": "Y2Pd4Ga3", "space_group": "Cmce", "share_of_atoms": 0.9, "formation_energy_eV_per_atom": -0.884, "structure_is_from": "Alexandria"}, {"formula": "Cu", "share_of_atoms": 0.1}], "energy_above_that_mixture_meV_per_atom": 41}, "structure": {"cell": {"a": 4.025, "c": 11.067}, "sites": [["Y", "2g", 0, 0.5, 0.2618], ["Pd", "1a", 0, 0, 0], ["Pd", "1b", 0.5, 0.5, 0], ["Pd", "2g", 0, 0.5, 0.6427], ["Cu", "1c", 0.5, 0.5, 0.5], ["Ga", "1d", 0, 0, 0.5], ["Ga", "2g", 0, 0.5, 0.8654]], "relaxed_in": "r²SCAN", "before_relaxation": {"source": "a calculated one from the Alexandria database", "space_group": "P-4m2", "cell": {"a": 4.016, "c": 11.428}, "sites": [["Y", "2g", 0, 0.5, 0.262], ["Pd", "1a", 0, 0, 0], ["Pd", "1b", 0.5, 0.5, 0], ["Pd", "2g", 0, 0.5, 0.6467], ["Cu", "1c", 0.5, 0.5, 0.5], ["Ga", "1d", 0, 0, 0.5], ["Ga", "2g", 0, 0.5, 0.8653]]}}, "notes_on_the_results": {"notes": ["No lower state came from starting with parallel or opposed spins. The first, coarse run had moments, which died in the relaxation."]}, "run_times": {"relaxation_and_ground_state": ["The learned potential PET-MAD, first guess at the structure, which DFT may not use (10 atoms): 13 s on 4 vCPUs (AMD EPYC).", "r²SCAN single point, 8 runs (10 atoms): from 16 s (196 k-points, light settings) to 37 s (196 k-points, spin-polarised, light settings) on 4 vCPUs (AMD EPYC), summing to 3.6 min.", "r²SCAN single point, 4 runs (20 atoms, spin-polarised, light settings): from 20 s (98 k-points) to 30 s (108 k-points) on 16 vCPUs (AMD EPYC), summing to 1.7 min.", "r²SCAN relaxation, 2 runs (10 atoms, 200 k-points, spin-polarised): 23 s (6 steps) and 28 s (7 steps) on 16 vCPUs (AMD EPYC).", "r²SCAN single point with band energies (10 atoms, 256 k-points, bands at 126 k-points): 13 s on 16 vCPUs (AMD EPYC).", "Together these used 60 vCPU-minutes."]}}